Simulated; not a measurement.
{"formula": "Sr7Ge3N2", "space_group": "Cmmm", "property": "relaxed structure and formation energy", "method": {"name": "r²SCAN", "program": "dft", "known_error": "On alloys and other crystals with few anions or none in our tests, it missed measured formation enthalpies by 0.05 eV per atom and volumes by 1.5% on average. Its competing phases and elements may have used any of our builds. Put on one zero, their energies agreed within 0.13 meV per atom in nine of ten, but about one magnetic run in fifty ended in another state."}, "notes": ["A learned potential took the relaxation's first steps, and DFT finished it. No distortion of lower symmetry was looked for, except any that an order of spins or orbitals brings, so the crystal may be unstable against one.", "The hull is built from a list of measured and predicted phases of these elements, in the same method. Most of those were relaxed by a learned potential and then loosely by DFT, which in a few left the potential's cell as it was.", "The states at the Fermi level are averaged over about 0.1 eV.", "A label such as Sr1 counts that element's sites, in the structure's order.", "The formation energy is relative to fcc Sr (ferromagnetic in r²SCAN, unlike the real metal; the moments lower that metal by about 8 meV per Sr atom), diamond Ge and N₂ molecules.", "Our list of phases has no other structure of this formula, so none was compared."], "values": {"formation_energy_eV_per_atom": -0.657, "energy_above_hull_meV_per_atom": 55, "cohesive_energy_eV_per_atom": 3.47, "band_gap_eV": 0.0, "states_at_fermi_level_per_eV_per_atom": 0.21, "unenhanced_sommerfeld_coefficient_mJ_per_K2_per_mol_of_atoms": 0.5, "density_g_per_cm3": 4.38, "volume_Å3_per_atom": 27.15, "magnetic_order": "none", "dimensions_of_bonding": 3, "is_polar": false, "nearest_neighbours_Å": {"Sr–N": 2.42, "Ge–Ge": 3.07, "Sr–Ge": 3.31}, "neighbours": {"Sr1, Sr3 and Sr4": "2 N at 2.53 to 2.64 Å (171 to 180° apart), 8 Sr at 3.51 to 3.68 Å and 4 Ge at 3.50 to 3.92 Å", "Sr2": "1 N at 2.42 Å, 6 Ge (2 at 3.31 and 4 at 3.62 Å) and 2 Sr at 3.48 Å", "Ge1": "12 Sr (4 at 3.50, 4 at 3.55 and 4 at 3.61 Å) [cuboctahedron]", "Ge2": "2 Ge at 3.07 Å and 10 Sr at 3.31 to 3.92 Å", "N": "6 Sr at 2.42 to 2.64 Å [NSr₆ octahedron, angles 85 to 95°]"}, "lowest_mixture_of_other_formulas": [{"formula": "Sr2Ge", "space_group": "Pnma", "share_of_atoms": 0.45, "formation_energy_eV_per_atom": -0.649, "structure_is_from": "the Materials Project"}, {"formula": "Sr3Ge2N2", "space_group": "P2_1/m", "share_of_atoms": 0.35, "formation_energy_eV_per_atom": -0.81, "structure_is_from": "the Materials Project"}, {"formula": "Sr2N", "space_group": "R-3m", "share_of_atoms": 0.2, "formation_energy_eV_per_atom": -0.683, "structure_is_from": "the Materials Project"}], "energy_above_that_mixture_meV_per_atom": 55}, "structure": {"cell": {"a": 5.048, "b": 25.044, "c": 5.153}, "sites": [["Sr", "2a", 0, 0, 0], ["Sr", "4i", 0, 0.202, 0], ["Sr", "4i", 0, 0.4028, 0], ["Sr", "4j", 0, 0.097, 0.5], ["Ge", "2c", 0.5, 0, 0.5], ["Ge", "4j", 0, 0.2849, 0.5], ["N", "4i", 0, 0.1055, 0]], "relaxed_in": "r²SCAN", "before_relaxation": {"source": "a guess, made by putting other elements into a known structure and scaling its cell", "space_group": "Cmmm", "cell": {"a": 5.044, "b": 24.982, "c": 5.158}, "sites": [["Sr", "2a", 0, 0, 0], ["Sr", "4i", 0, 0.1993, 0], ["Sr", "4i", 0, 0.402, 0], ["Sr", "4j", 0, 0.0969, 0.5], ["Ge", "2c", 0.5, 0, 0.5], ["Ge", "4j", 0, 0.2889, 0.5], ["N", "4i", 0, 0.1046, 0]]}}, "notes_on_the_results": {"notes": ["No moments survive from a start with parallel spins.", "It has no gap, as the valence and conduction bands overlap, by at least 0.57 eV."]}, "run_times": {"relaxation_and_ground_state": ["The learned potential PET-MAD, first guess at the structure, which DFT may not use (12 atoms): 10 s on 4 vCPUs (AMD EPYC).", "r²SCAN single point, 3 runs (12 atoms): from 15 s (100 k-points, light settings) to 25 s (100 k-points, spin-polarised, light settings) on 4 vCPUs (AMD EPYC), summing to 58 s.", "r²SCAN single point (12 atoms, 320 k-points): 11 s on 16 vCPUs (AMD EPYC).", "r²SCAN relaxation, 2 runs (12 atoms): 18 s (200 k-points, 6 steps) and 22 s (320 k-points, 7 steps) on 16 vCPUs (AMD EPYC).", "r²SCAN single point with band energies, 4 runs (12 atoms, 160 k-points): from 9 s (bands at 25 k-points) to 24 s (bands at 403 k-points) on 16 vCPUs (AMD EPYC), summing to 57 s.", "Together these used 33 vCPU-minutes."]}}